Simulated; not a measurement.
{"formula": "RbMnSe2", "space_group": "I-4m2", "property": "Bader charges", "method": {"name": "r²SCAN+rVV10, with Bader's analysis of the density", "program": "our DFT code", "known_error": "In our tests on over 100 crystals, our DFT code's and VASP's mean charges of an element differed by 0.01 e in the median, and by about 0.3 e at most, in perchlorates, where our DFT code's match a calculation with all the electrons."}, "notes": ["A Bader charge is not an oxidation state: in a salt it's usually smaller, and in an alloy it also counts how the atoms share the space.", "Our own script averages the atoms' charges, and gives any maximum of the density on a bond between two like atoms of a non-metal or metalloid to those atoms.", "Electrons between the atoms, as in an electride, count as an atom's unless the density has a maximum there.", "The remaining notes are on the crystal's structure and ground state.", "A real form can lie above another if it is made at high pressure or temperature. DFT can also misrank two forms, as r²SCAN puts rutile above anatase, and hcp Co above bcc.", "Without a U, r²SCAN+rVV10 can turn an insulating sulfide or selenide with moments into a metal, as r²SCAN did GaV₄S₈ in our tests, though most such metals had no gap in HSE06 either.", "r²SCAN+rVV10 can give a metal moments that are too large, or that the real one lacks, and can choose the wrong order."], "caution": "The crystal's structure or ground state is in some doubt; see the notes after the results.", "structure": {"cell": {"a": 3.929, "c": 14.347}, "sites": [["Rb", "2a", 0, 0, 0], ["Mn", "2c", 0, 0.5, 0.25], ["Se", "4e", 0, 0, 0.3516]], "relaxed_in": "r²SCAN+rVV10", "starting_structure": "a calculated one from the Materials Project"}, "values": {"mean_charges_e": {"Rb": 0.79, "Mn": 1.13, "Se": -0.96}, "mean_basin_volumes_Å3": {"Rb": 26.1, "Mn": 14.1, "Se": 35.3}}, "ground_state": {"method": "r²SCAN+rVV10", "program": "our DFT code", "energy_above_hull_meV_per_atom": 130, "magnetic_order": "ferromagnetic"}, "notes_on_the_results": {"notes": ["The remaining notes are on the crystal's structure and ground state.", "Another structure of this formula, one built by analogy with a form of RbFeSe₂, in space group C2/c, lies 46 meV per atom below the crystal.", "The Mn ions lie on a symmetry axis and, by a rough count from the net moment, may have their d level partly filled, and no run started from a Jahn–Teller distortion that alternates from ion to ion. So r²SCAN+rVV10 could have missed a gap that needs such a distortion, or an order of the orbitals or charges."]}, "run_times": {"this_property": ["Our DFT code, r²SCAN+rVV10 single point with Bader charges (4 atoms, 2,304 k-points, spin-polarised): 73 s on 16 vCPUs (AMD EPYC)."]}}